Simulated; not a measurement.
{"material": "amorphous SiO₂/largely crystalline HfO₂ with an oxide layer of 75% Sr and 25% Nd", "family": "dipole layers between amorphous silica and largely crystalline hafnia", "design": {"dopant": "Nd", "codopant": "Sr", "share": 75}, "added_cations_1e14_per_cm2": {"Nd": 1.81, "Sr": 5.44}, "method": "Learned potentials made this structure. NEP89 quenched the two films, and PET-MAD relaxed them, and then, with every mass set to 25 u, melted the middle of the stack at 5000 K, held it at 3200 K for 4.5 ps, cooled it to 1400 K in 9 ps and then to 100 K, and relaxed it. r²SCAN in our DFT code at 500 eV (PAW, Γ point, dipole correction) then relaxed it for up to 12 steps, towards 0.12 eV/Å. Atoms tagged 0 stayed where the potentials put them, and those tagged 2 moved as one body. The undoped stacks' and crystalline oxides' values were calculated beforehand in our DFT code, with the same PAW files. A threshold shift is the vacuum step of a blank, which is the same stack with a layer of HfO₂, less this stack's. The learned potential is poor for open 4f shells, so it melted La in place of Nd, and only the DFT relaxation tells the two apart. There Nd is trivalent, with its 4f electrons held in the core, so their levels are left out of the gap.", "check_against_measurements": "This method missed its check: for six elements, differences between mean shifts were 0.32 V off, where 0.25 was allowed and predicting no change gives 0.44. That supports a large change's direction, and not its size. The other quantities are unchecked. No measured shift was compared for Nd. Measured with Sr alone, in other stacks: the most negative of five caps of unknown dose (Kirsch et al., Applied Physics Letters, 2008), whose shifts were 0.25 to 0.6 V in size (Sivasubramani et al., VLSI Symposium 2007).", "limits": "There is no silicon channel, gate metal or fixed charge, and the layer was put at the interface by hand. The potentials have no explicit long-range electrostatics. PET-MAD's energies favour large dipoles more than r²SCAN's do, so it probably exaggerates differences between layers. The slab's free faces can set its gap. The melt's height is fixed by an assumed volume for each oxide, which the added thickness mostly repeats.", "note": "This is one small glass. Its step scatters from glass to glass by 0.6 to 1.2 V, depending on the layer, so only the mean of many is a prediction. A state's shares are as our DFT code divides it among the atoms, and another division would give other shares.", "caution": "Some of these results are doubtful; see the notes after them.", "zero_of_the_shifts": "The blank only adds HfO₂ to HfO₂, which should shift nothing, yet its vacuum step lies 0.26 ± 0.05 V from that of the stack with no layer, for an unknown cause. So the zero of these shifts is unsure by about that much, and those from the blank were mostly more negative than the measured ones.", "threshold_shift_of_all_cells_V": {"mean": -0.955, "standard_error": 0.083, "cells": 128, "mean_from_the_stack_with_no_layer": -0.69}, "r2SCAN": {"vacuum_step_hafnia_less_silica_eV": -0.318, "slab_gap_eV": 4.191, "highest_filled_state_shares": {"O": 0.96, "Si": 0.0, "Hf": 0.04, "Sr": 0.0, "Nd": 0.0}, "lowest_empty_state_shares": {"O": 0.62, "Si": 0.07, "Hf": 0.15, "Sr": 0.12, "Nd": 0.04}, "threshold_shift_V": -0.912, "largest_force_left_eV_per_angstrom": 0.612, "dopants": {"Nd": {"effective_coordination_number": 5.68, "oxygen_bond_angstrom": 2.393, "share_of_its_oxygens_on_Si": 0.5, "share_of_its_oxygens_on_Hf": 0.5}, "Sr": {"effective_coordination_number": 5.12, "oxygen_bond_angstrom": 2.556, "share_of_its_oxygens_on_Si": 0.58, "share_of_its_oxygens_on_Hf": 0.58}}, "Si_O_Si_bridges": 41, "oxygens_on_one_Si": 14, "O_O_bonds": 0}, "structure_from_the_learned_potentials": {"cell_angstrom": [10.5, 10.5, 29.0], "elements": "O Si O O Si Si O O O O O Si O Si O Si O O Si O O O O Si Si O Si O Si O Si O O O Si Si O O Si O O O Si O Si O Si Si Si O O O Si Si O O O Si O O O O O O O Si O O O O O O O O O Hf Hf O O O O O O O O Hf O O O O O O O Hf O O O O O O Hf Hf O O O O Hf O Hf Hf O O O Hf Hf O O O O Hf O O O Hf O Hf O O O Hf Hf Hf O Hf O Hf O Hf Hf Hf Hf O O Hf Sr O Nd Sr O O O Sr O O O Sr Sr Nd O O Sr", "tags": "10000011001001100010110110111100101010111001000100110000111000100000101021221112222212211222121221111221111112211112122111212222222222111122111111111111111111111", "positions_angstrom": [[8.4, 9.416, 9.517], [5.124, 1.172, 6.111], [5.323, 3.706, 8.449], [8.865, 1.651, 5.814], [7.66, 2.62, 6.333], [10.136, 1.412, 6.784], [9.311, 5.436, 11.937], [4.243, 0.263, 10.259], [8.237, 4.099, 6.081], [4.528, 6.225, 8.455], [0.156, 7.884, 17.962], [8.641, 9.618, 7.941], [7.549, 8.554, 5.09], [4.219, 8.006, 14.342], [2.232, 2.066, 10.927], [0.167, 6.698, 8.475], [8.772, 8.165, 7.239], [3.753, 8.69, 8.916], [3.088, 10.126, 9.317], [9.89, 0.076, 7.663], [0.669, 3.895, 10.017], [5.369, 1.452, 12.544], [0.75, 8.021, 7.679], [9.613, 6.989, 11.503], [1.059, 0.881, 10.935], [2.434, 0.303, 7.975], [7.294, 8.759, 10.497], [8.131, 7.751, 11.479], [2.091, 3.68, 10.75], [3.288, 4.343, 9.846], [5.025, 7.752, 8.5], [9.002, 6.321, 5.271], [6.256, 1.795, 10.145], [10.246, 2.674, 7.813], [8.347, 4.042, 11.684], [6.013, 2.256, 8.646], [6.87, 4.549, 12.064], [3.163, 4.462, 7.052], [10.016, 2.886, 9.448], [2.219, 4.438, 12.172], [6.578, 9.946, 11.356], [3.552, 1.296, 5.731], [1.809, 5.321, 6.75], [0.479, 0.632, 12.368], [9.44, 5.14, 6.299], [1.423, 5.681, 8.303], [2.34, 0.419, 6.365], [5.263, 2.803, 16.322], [8.935, 7.883, 5.631], [7.305, 10.165, 7.217], [1.803, 10.026, 10.324], [8.878, 2.933, 12.741], [4.047, 4.688, 8.444], [1.264, 8.144, 6.13], [5.156, 1.198, 7.749], [0.493, 4.634, 6.029], [6.17, 7.945, 9.643], [5.521, 0.73, 11.145], [8.676, 3.538, 10.124], [9.471, 5.82, 7.777], [0.996, 1.225, 5.959], [10.416, 8.448, 5.226], [0.15, 7.652, 12.512], [2.024, 6.709, 5.883], [6.22, 2.295, 5.621], [6.49, 9.203, 6.168], [7.465, 2.416, 7.937], [5.609, 8.139, 7.024], [10.334, 7.028, 10.011], [2.268, 9.375, 5.843], [10.337, 1.404, 10.009], [5.518, 10.246, 5.434], [4.419, 5.01, 23.86], [3.194, 1.923, 19.412], [6.903, 10.258, 22.093], [8.378, 3.259, 23.48], [10.046, 6.725, 19.589], [5.836, 1.334, 15.827], [0.355, 8.464, 20.351], [1.653, 3.256, 22.094], [4.421, 8.508, 23.857], [6.9, 3.26, 22.097], [9.626, 3.267, 21.892], [4.421, 1.508, 23.857], [2.932, 7.144, 18.397], [5.788, 5.01, 22.387], [4.378, 10.261, 21.9], [5.715, 3.231, 17.864], [9.766, 5.447, 17.977], [1.653, 6.755, 22.096], [1.979, 1.504, 23.907], [9.673, 1.511, 23.846], [0.556, 1.544, 20.196], [0.54, 5.006, 22.379], [3.824, 8.034, 15.981], [7.233, 8.51, 23.908], [1.978, 5.003, 23.909], [3.266, 4.585, 19.393], [5.569, 1.45, 20.292], [9.244, 10.198, 15.014], [5.204, 9.935, 16.243], [0.543, 8.505, 22.377], [4.375, 6.761, 21.902], [5.713, 5.019, 20.19], [8.117, 7.158, 19.356], [1.105, 3.029, 17.782], [9.229, 9.158, 16.672], [5.697, 6.931, 18.195], [6.842, 8.607, 18.782], [0.543, 1.505, 22.376], [7.234, 1.508, 23.907], [8.737, 9.79, 18.685], [7.042, 9.175, 16.827], [0.131, 10.214, 19.422], [4.8, 3.23, 19.708], [1.979, 8.507, 23.908], [5.348, 8.48, 20.264], [6.902, 6.758, 22.098], [1.656, 10.256, 22.091], [1.955, 1.598, 16.697], [3.009, 8.572, 13.421], [1.459, 5.26, 15.407], [9.672, 5.011, 23.853], [1.532, 3.337, 19.621], [9.673, 8.507, 23.848], [8.379, 6.757, 23.481], [4.373, 3.264, 21.902], [9.626, 6.76, 21.892], [7.231, 5.008, 23.91], [3.124, 3.255, 23.486], [8.38, 10.257, 23.478], [5.79, 1.508, 22.386], [9.629, 10.259, 21.892], [3.126, 10.255, 23.484], [2.306, 9.788, 19.153], [10.369, 6.211, 16.244], [5.156, 10.006, 18.289], [4.38, 6.604, 19.678], [3.125, 6.755, 23.486], [5.791, 8.509, 22.386], [4.046, 0.052, 19.834], [0.575, 10.464, 17.379], [0.554, 5.012, 20.257], [2.13, 8.682, 17.327], [2.378, 6.972, 11.838], [0.911, 8.147, 15.738], [0.926, 9.769, 14.07], [4.814, 3.843, 12.999], [9.29, 4.946, 15.074], [4.625, 6.488, 13.904], [3.628, 2.777, 16.33], [7.584, 0.966, 13.75], [5.727, 4.027, 15.356], [1.166, 1.731, 14.97], [5.482, 9.073, 14.407], [7.392, 6.179, 14.125], [7.377, 5.178, 18.033], [0.368, 3.734, 13.989], [3.132, 10.404, 16.453], [8.722, 7.381, 15.915], [3.585, 5.502, 16.412]]}, "structure_after_r2SCAN": {"cell_angstrom": [10.5, 10.5, 29.0], "elements": "O Si O O Si Si O O O O O Si O Si O Si O O Si O O O O Si Si O Si O Si O Si O O O Si Si O O Si O O O Si O Si O Si Si Si O O O Si Si O O O Si O O O O O O O Si O O O O O O O O O Hf Hf O O O O O O O O Hf O O O O O O O Hf O O O O O O Hf Hf O O O O Hf O Hf Hf O O O Hf Hf O O O O Hf O O O Hf O Hf O O O Hf Hf Hf O Hf O Hf O Hf Hf Hf Hf O O Hf Sr O Nd Sr O O O Sr O O O Sr Sr Nd O O Sr", "tags": "10000011001001100010110110111100101010111001000100110000111000100000101021221112222212211222121221111221111112211112122111212222222222111122111111111111111111111", "positions_angstrom": [[8.411, 9.418, 9.514], [5.124, 1.172, 6.111], [5.323, 3.706, 8.449], [8.865, 1.651, 5.814], [7.66, 2.62, 6.333], [10.136, 1.412, 6.784], [9.423, 5.457, 11.928], [4.199, 0.181, 10.306], [8.237, 4.099, 6.081], [4.528, 6.225, 8.455], [0.71, 7.182, 17.601], [8.641, 9.618, 7.941], [7.549, 8.554, 5.09], [4.339, 7.532, 14.188], [2.25, 1.921, 10.419], [0.167, 6.698, 8.475], [8.772, 8.165, 7.239], [3.753, 8.69, 8.916], [3.041, 10.078, 9.331], [9.89, 0.076, 7.663], [0.661, 3.871, 10.006], [5.4, 1.31, 12.558], [0.75, 8.021, 7.679], [9.608, 7.028, 11.463], [1.026, 0.87, 10.792], [2.434, 0.303, 7.975], [7.301, 8.715, 10.462], [8.105, 7.715, 11.454], [2.108, 3.522, 10.623], [3.289, 4.32, 9.844], [5.025, 7.752, 8.5], [9.002, 6.321, 5.271], [6.199, 1.763, 10.146], [10.246, 2.674, 7.813], [8.494, 4.055, 11.634], [6.013, 2.256, 8.646], [7.02, 4.465, 12.073], [3.163, 4.462, 7.052], [9.993, 2.889, 9.428], [2.212, 3.868, 12.189], [6.606, 9.908, 11.32], [3.552, 1.296, 5.731], [1.809, 5.321, 6.75], [0.678, 0.861, 12.351], [9.44, 5.14, 6.299], [1.423, 5.681, 8.303], [2.34, 0.419, 6.365], [5.676, 2.407, 15.99], [8.935, 7.883, 5.631], [7.305, 10.165, 7.217], [1.695, 9.957, 10.272], [9.104, 2.871, 12.557], [4.047, 4.688, 8.444], [1.264, 8.144, 6.13], [5.156, 1.198, 7.749], [0.493, 4.634, 6.029], [6.198, 7.916, 9.602], [5.5, 0.644, 11.134], [8.675, 3.616, 10.041], [9.471, 5.82, 7.777], [0.996, 1.225, 5.959], [10.416, 8.448, 5.226], [0.106, 7.774, 12.451], [2.024, 6.709, 5.883], [6.22, 2.295, 5.621], [6.49, 9.203, 6.168], [7.465, 2.416, 7.937], [5.609, 8.139, 7.024], [10.241, 7.055, 9.961], [2.268, 9.375, 5.843], [10.188, 1.386, 10.019], [5.518, 10.246, 5.434], [4.877, 4.471, 23.515], [3.641, 1.377, 18.963], [7.362, 9.719, 21.748], [8.836, 2.72, 23.134], [10.471, 6.189, 19.281], [6.325, 0.972, 15.467], [0.791, 7.932, 19.998], [2.112, 2.716, 21.749], [4.879, 7.968, 23.512], [7.359, 2.721, 21.752], [10.084, 2.728, 21.547], [4.88, 0.97, 23.512], [3.374, 6.667, 18.217], [6.247, 4.471, 22.042], [4.837, 9.722, 21.555], [6.143, 2.696, 17.544], [10.133, 4.887, 17.716], [2.112, 6.216, 21.751], [2.437, 0.964, 23.562], [10.132, 0.972, 23.501], [1.015, 1.055, 19.861], [0.998, 4.467, 22.034], [3.869, 7.34, 15.759], [7.691, 7.971, 23.563], [2.436, 4.464, 23.564], [3.717, 4.053, 19.031], [5.997, 0.913, 19.949], [9.57, 9.996, 14.71], [5.689, 9.622, 15.942], [1.001, 7.966, 22.031], [4.833, 6.222, 21.556], [6.17, 4.473, 19.843], [8.554, 6.65, 19.038], [1.597, 2.639, 17.438], [9.696, 8.823, 16.259], [6.158, 6.416, 17.8], [7.299, 8.073, 18.369], [1.002, 0.966, 22.031], [7.692, 0.969, 23.562], [9.222, 9.239, 18.332], [7.484, 8.832, 16.47], [0.538, 9.715, 19.174], [5.237, 2.695, 19.374], [2.437, 7.968, 23.562], [5.843, 7.952, 19.907], [7.361, 6.219, 21.752], [2.114, 9.717, 21.746], [2.446, 1.062, 16.536], [3.197, 8.28, 13.322], [1.642, 4.915, 14.965], [10.13, 4.472, 23.508], [1.992, 2.843, 19.3], [10.132, 7.968, 23.503], [8.838, 6.218, 23.135], [4.832, 2.725, 21.557], [10.084, 6.221, 21.546], [7.69, 4.469, 23.565], [3.582, 2.716, 23.141], [8.838, 9.718, 23.132], [6.249, 0.969, 22.04], [10.087, 9.72, 21.546], [3.584, 9.716, 23.138], [2.736, 9.293, 18.839], [10.589, 5.74, 15.99], [5.593, 9.47, 17.95], [4.876, 6.112, 19.352], [3.584, 6.216, 23.141], [6.25, 7.97, 22.04], [4.503, -0.49, 19.494], [0.994, 9.993, 17.147], [1.02, 4.492, 19.924], [2.494, 8.166, 17.056], [1.991, 6.237, 12.874], [1.071, 7.959, 15.383], [1.252, 9.556, 13.696], [4.913, 3.681, 12.8], [9.466, 4.367, 15.034], [4.549, 6.002, 13.663], [4.049, 2.294, 15.996], [7.91, 0.806, 13.412], [6.068, 3.714, 15.119], [1.588, 1.212, 14.838], [5.72, 8.407, 14.305], [7.451, 5.763, 14.199], [7.8, 4.579, 17.765], [0.528, 3.046, 13.901], [3.62, 9.9, 16.184], [9.046, 6.976, 15.672], [3.716, 4.902, 16.314]]}, "notes_on_the_results": {"known_limit": "Where our DFT code holds a lanthanide's 4f shell in the core, it uses pslibrary's PAW files with an added f projector. That projector was set by agreement with VASP, so a repeat in VASP isn't wholly independent. "}, "run_times": ["melt and quench of 2 cells with the learned potential PET-MAD, 64 runs (161 atoms): 1,930 to 5,712 s each on 4 vCPUs (AMD EPYC, Intel Xeon).", "r²SCAN relaxation in our DFT code, 128 runs (161 atoms): 146 to 1,354 s each on 16 vCPUs (AMD EPYC, Intel Xeon).", "HSE06 single point in our DFT code, 4 runs (161 atoms): 535 to 1,103 s each on 16 vCPUs (AMD EPYC, Intel Xeon)."]}